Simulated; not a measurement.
{"formula": "Ge2As2O7", "space_group": "P-1", "property": "band gap", "method": {"name": "HSE06, without phonons or spin–orbit coupling, but for the values that name the coupling", "program": "dft", "known_error": "In our tests on crystals other than halides to which it gave 4 to 6 eV, HSE06 missed 14 measured band gaps by 0.4 eV on average, nearly always too narrow, and 28 edges of absorption by as much, either way."}, "notes": ["HSE06's band edges were sought on its k-mesh, at points where the ground state's bands lie at or near their edges, and where its own levels pointed to a narrower gap. So a place that symmetry doesn't fix is usually taken from those bands, and is only rough.", "Coordinates of k are in the reciprocal axes of the conventional cell."], "values": {"band_gap_eV": 5.25, "gap_type": "indirect, but nearly direct", "valence_top_at": "zone-boundary point k = (0, 0, 0.5)", "conduction_bottom_at": "near k = (0.49, 0.26, 0.55)", "least_direct_gap_eV": 5.28, "least_direct_gap_at": "near k = (0.49, 0.26, 0.55)", "band_gap_with_spin_orbit_eV": 5.25}, "structure": {"cell": {"a": 7.208, "b": 7.576, "c": 13.385, "alpha": 85.92, "beta": 80.72, "gamma": 80.21}, "sites": [["Ge", "2i", 0.0601, 0.4609, 0.1354], ["Ge", "2i", 0.2482, 0.8084, 0.6025], ["Ge", "2i", 0.2961, 0.9676, 0.7953], ["Ge", "2i", 0.332, 0.6142, 0.3979], ["As", "2i", 0.0765, 0.2085, 0.6442], ["As", "2i", 0.0848, 0.7982, 0.9955], ["As", "2i", 0.19, 0.2698, 0.334], ["As", "2i", 0.4097, 0.3606, 0.8186], ["O", "2i", 0.051, 0.2468, 0.0975], ["O", "2i", 0.0753, 0.0673, 0.7602], ["O", "2i", 0.0651, 0.6845, 0.647], ["O", "2i", 0.1553, 0.3991, 0.8257], ["O", "2i", 0.1683, 0.0289, 0.5594], ["O", "2i", 0.1701, 0.7944, 0.3555], ["O", "2i", 0.2088, 0.4334, 0.2283], ["O", "2i", 0.1786, 0.5726, 0.0299], ["O", "2i", 0.2227, 0.422, 0.4232], ["O", "2i", 0.2889, 0.8368, 0.909], ["O", "2i", 0.3973, 0.686, 0.507], ["O", "2i", 0.3911, 0.8193, 0.6971], ["O", "2i", 0.4435, 0.1228, 0.8075], ["O", "2i", 0.4539, 0.417, 0.6862]], "relaxed_in": "r²SCAN", "starting_structure": "a calculated one from the Alexandria database"}, "ground_state": {"method": "r²SCAN", "program": "dft", "energy_above_hull_meV_per_atom": 76, "band_gap_eV": 4.34, "magnetic_order": "none"}, "notes_on_the_results": {"notes": ["Spin–orbit coupling doesn't change the gap in r²SCAN on this structure, and so is taken not to change HSE06's."]}, "run_times": {"this_property": ["HSE06 single point with band energies (44 atoms, 8 k-points, bands at 7 k-points): 89 s on 32 vCPUs (Intel Xeon).", "r²SCAN+SOC single point with band energies (44 atoms, 18 k-points, with a search for the band edges over many further k-points): 83 s on 16 vCPUs (Intel Xeon).", "Together these used 70 vCPU-minutes.", "Of these, the runs added for a study of the band edges with spin–orbit coupling (methods run: r²SCAN+SOC) used 22 vCPU-minutes.", "A calculation may also rest on runs that weren't added for it."]}}